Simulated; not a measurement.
{"formula": "KLu(C2O4)2·4H2O", "space_group": "I4_1/a", "property": "Bader charges", "method": {"name": "r²SCAN+rVV10, with Bader's analysis of the density", "program": "our DFT code", "known_error": "In our tests on over 100 crystals, our DFT code's and VASP's mean charges of an element differed by 0.01 e in the median, and by about 0.3 e at most, in perchlorates, where our DFT code's match a calculation with all the electrons."}, "notes": ["A Bader charge is not an oxidation state: in a salt it's usually smaller, and in an alloy it also counts how the atoms share the space.", "Our own script averages the atoms' charges, and gives any maximum of the density on a bond between two like atoms of a non-metal or metalloid to those atoms.", "The remaining notes are on the crystal's structure and ground state.", "The gap in r²SCAN+rVV10 is typically 20 to 30% too narrow, by our tests."], "values": {"mean_charges_e": {"K": 0.89, "Lu": 2.3, "H": 0.62, "C": 1.75, "O": -1.26}, "mean_basin_volumes_Å3": {"K": 19.4, "Lu": 11.4, "H": 2.0, "C": 5.4, "O": 17.1}}, "structure": {"origin_choice": 2, "cell": {"a": 11.264, "c": 8.66}, "sites": [["K", "4a", 0, 0.25, 0.125], ["Lu", "4b", 0, 0.25, 0.625], ["H", "16f", 0.0912, 0.006, 0.8632], ["H", "16f", 0.1684, 0.4991, -0.0125], ["C", "16f", 0.0041, 0.4763, 0.4172], ["O", "16f", 0.004, 0.053, 0.6887], ["O", "16f", 0.0107, 0.3665, 0.4022], ["O", "16f", 0.1478, 0.4561, 0.0822]], "relaxed_in": "r²SCAN+rVV10", "starting_structure": "a measured one from the Crystallography Open Database"}, "ground_state": {"method": "r²SCAN+rVV10", "program": "our DFT code", "energy_above_hull_meV_per_atom": 31, "magnetic_order": "none"}, "run_times": {"this_property": ["Our DFT code, r²SCAN+rVV10 single point with Bader charges (52 atoms, 96 k-points): 31 s on 16 vCPUs (AMD EPYC)."]}}